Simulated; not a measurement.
{"formula": "Ag2PSe4", "space_group": "Cmcm", "property": "band gap", "method": {"name": "HSE06, without phonons or spin–orbit coupling", "program": "dft", "known_error": "In our tests HSE06 closed several narrow gaps, of up to 0.3 eV, and an optical one of 0.75 eV. A zero can also be false where the real crystal has a lower symmetry."}, "notes": ["The calculation keeps the crystal's symmetry, so it could miss a gap that needs orbitals or charges to order, or atoms to pair."], "values": {"band_gap_eV": 0.0}, "structure": {"cell": {"a": 7.322, "b": 12.549, "c": 7.362}, "sites": [["Ag", "8g", 0.2069, 0.1707, 0.25], ["P", "4c", 0, 0.878, 0.25], ["Se", "8f", 0, 0.2517, 0.5301], ["Se", "8g", 0.2436, 0.4626, 0.25]], "relaxed_in": "r²SCAN", "starting_structure": "a calculated one from the Alexandria database"}, "ground_state": {"method": "r²SCAN", "program": "dft", "energy_above_hull_meV_per_atom": 102, "band_gap_eV": 0.0, "magnetic_order": "none"}, "run_times": {"this_property": ["HSE06 single point with band energies (14 atoms, 48 k-points, bands at 7 k-points): 57 s on 16 vCPUs (AMD EPYC).", "HSE06 single point (14 atoms, 48 k-points): 33 s on 16 vCPUs (AMD EPYC).", "Together these used 24 vCPU-minutes."]}}